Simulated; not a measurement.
{"formula": "Cs4La3BiS8", "space_group": "R-3m", "property": "effective masses", "method": {"name": "r²SCAN+rVV10 without spin–orbit coupling or phonons, as the bare bands' conductivity masses, averaged over each edge's carriers at 300 K", "program": "The DFT code and BoltzTraP2 26.3.1", "known_error": "Without spin–orbit coupling, masses in compounds of Tl, Pb, Bi, Po or At can be far off, and in our tests on two lead chalcogenides were about four times the measured ones or more."}, "notes": ["A carrier's mass is the harmonic mean over directions.", "The distance to the next band is the least at one k-point, among the states within 0.1 eV of the edge.", "Spin–orbit coupling on its heavy atoms can change the masses markedly.", "The calculated cell is nearly 4 copies of a smaller one. That folds the bands, so the next band can be the same one, brought from another wavevector.", "The remaining notes are on the crystal's structure and ground state.", "Without spin–orbit coupling, the gap in r²SCAN+rVV10 of a compound of Pb, Bi or Po can be far wider than the real one, as it is in PbTe and Bi₂Te₃.", "With spin–orbit coupling a gap in r²SCAN+rVV10 is usually too narrow, so it needn't be nearer the real one than the gap without."], "values": {"electron_mass_mₑ": 0.65, "electron_masses_by_direction_mₑ": {"in the ab plane": 0.65, "along c": 0.66}, "electron_density_of_states_mass_mₑ": 1.0, "effective_density_of_conduction_states_at_300_K_per_cm3": 2.7e+19, "distance_to_the_next_conduction_band_eV": 0.0, "hole_mass_mₑ": 1.4, "hole_masses_by_direction_mₑ": {"in the ab plane": 1.1, "along c": 4.4}, "hole_density_of_states_mass_mₑ": 4.8, "effective_density_of_valence_states_at_300_K_per_cm3": 2.6e+20, "distance_to_the_next_valence_band_eV": 0.22}, "structure": {"cell": {"a": 8.545, "c": 24.095}, "sites": [["Cs", "3a", 0, 0, 0], ["Cs", "9e", 0.5, 0, 0], ["La", "9d", 0.5, 0, 0.5], ["Bi", "3b", 0, 0, 0.5], ["S", "6c", 0, 0, 0.23], ["S", "18h", 0.1647, 0.8353, 0.5633]], "relaxed_in": "r²SCAN+rVV10", "starting_structure": "a calculated one from the Alexandria database"}, "ground_state": {"method": "r²SCAN+rVV10", "program": "dft", "energy_above_hull_meV_per_atom": 2, "magnetic_order": "none"}, "notes_on_the_results": {"notes": ["Two bands meet at the conduction bottom, to within 5 meV."]}, "run_times": {"this_property": ["r²SCAN+rVV10 single point with band energies, 6 runs (16 atoms, 25 k-points): from 6 s (bands at 17 k-points) to 52 s (bands at 320 k-points) on 16 vCPUs, summing to 2.9 min.", "BoltzTraP2, band interpolation and Boltzmann transport (16 atoms, 10 bands, 516 irreducible k-points): 7 s on 4 vCPUs (AMD EPYC).", "Together these used 47 vCPU-minutes."]}}